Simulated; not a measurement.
{"formula": "Na2LuMoO4(PO4)", "space_group": "Ibca", "property": "doping limits", "method": {"name": "r²SCAN supercells of the charged native defects, at one k-point, corrected for their size, and set against HSE06's band edges", "program": "VASP 6.6.1, with our DFT code for the band edges and the permittivity, and pydefect 0.10.1 for the correction", "known_error": "Where two crystals' limits differed by 0.75 eV or more, the one with the lower value had reached the higher measured carrier density in 26 of 26 p-type pairs, mostly against three oxides, and 36 of 47 n-type ones, and in wide gaps the limits can be too hopeful by 0.7 eV or more."}, "notes": ["A limit is the Fermi level at which the first of these native defects costs nothing, and says nothing of whether a dopant dissolves or is shallow.", "The remaining notes are on the crystal's structure and ground state.", "In a wide-gap oxide of Ti, V, Nb, Ta, Mo or W, the gap in r²SCAN is typically 0 to 15% below the measured edge of absorption, by our tests."], "caution": "Some of these results are doubtful; see the notes after them.", "structure": {"cell": {"a": 6.772, "b": 11.962, "c": 17.936}, "sites": [["Na", "16f", 0.0077, 0.0588, 0.1536], ["Lu", "8d", 0.25, 0.3207, 0], ["Mo", "8e", 0, 0.25, 0.3239], ["P", "8d", 0.25, 0.0676, 0], ["O", "16f", 0.0387, 0.1296, 0.7701], ["O", "16f", 0.0728, 0.1482, 0.0069], ["O", "16f", 0.214, 0.2278, 0.3802], ["O", "16f", 0.2402, 0.009, 0.5684]], "relaxed_in": "r²SCAN", "starting_structure": "a calculated one from the Materials Project"}, "values": {"host_band_gap_eV": 5.71, "p_type_limit_above_valence_band_eV": null, "n_type_limit_below_conduction_band_eV": 1.07, "growth_for_these_limits": "the best for each doping", "are_only_lower_bounds": true}, "ground_state": {"method": "r²SCAN", "program": "our DFT code", "energy_above_hull_meV_per_atom": 19, "magnetic_order": "none"}, "notes_on_the_results": {"notes": ["The limits are from vacancies of Na, Lu, Mo, P and O; the vacancies of whole MoO₄ and PO₄ ions; interstitial Na, Lu, Mo, P and O; the antisites O on Na, O on Lu, O on P, O on Mo, Na on O, Lu on O, Lu on Na, P on O, P on Na, P on Lu, Mo on O, Mo on Na, Mo on Lu, Mo on P, Na on Lu, Na on Mo, Lu on P, Lu on Mo and P on Mo. Of the sites of O, only three were calculated. Net charges are in brackets, with any spin. With its electrons paired, each is taken at its usual charges, or, if it has none, at growing charges of both signs, up to one that is too great for it, and beyond 4 only as far as its ions' full charges lead. Unpaired electrons are tried where one of those states has a level for them. A listed state needn't be the defect's stable one anywhere in the gap, and at a high charge may include carriers that the host traps beside it. No molecular ion was calculated as an interstitial. The supercell has 104 atoms, and its images lie 11.3 Å apart. There, at one mean-value k-point, away from Γ, VASP relaxed 220 defect structures with PBEsol, and then, with r²SCAN, each defect's best at each charge that it held. A relaxation stops, often at its first step in the second functional, once it is predicted to gain under 4 meV more in the first or 8 meV in the second, and that gain is counted. One that runs out of steps may have up to 50 meV left. The size correction (after Kumagai and Oba) uses a static permittivity of 6 to 26 by axis.", "Aligned by the mean electrostatic potential, HSE06's valence-band top lies 0.80 eV below r²SCAN's, and its conduction-band bottom 0.37 eV above r²SCAN's, whose gap is 4.55 eV with the supercell's settings. HSE06 can make a gap this wide too narrow, and both limits too hopeful. In our tests the limits were up to 0.7 eV too hopeful in main-group oxides and nitrides, and the gaps fell shortest in salts, while those of titanates and a tantalate were about right. The chemical potentials are bounded by the crystal's competing phases, calculated in our DFT code with r²SCAN at 0 K, and by O₂ at 1000 K and 1 bar, with free energies from CODATA and the NIST-JANAF tables. Any lower form of its own formula is ignored. These energies put the crystal 19 meV per atom above its competing phases of other formulas, which is within the functional's error, so it is taken as level with them, which narrows the chemical potentials' range or fixes them.", "p-type limit: not settled, since a calculation gave no energy for interstitial Mo (6+), which might pin first. The structures that did settle put it at 2.36 eV or more, counted from the valence-band top into the gap. With the Fermi level at that value, interstitial Na (+) costs nothing. This is with chemical potentials, counted from the elements at 0 K, of −3.00 eV for Na, −8.90 eV for Lu, −5.28 eV for Mo, −6.27 eV for P and −1.10 eV for O, in equilibrium with O₂ gas at 1000 K and 1 bar, solid LuPO₄ from the Materials Project, solid Na₂MoO₄ from the Materials Project, solid Na₂Mo₂O₇ from the Materials Project and solid Na₅LuMo₄O₁₆ from the Materials Project.", "In that growth, with the Fermi level at the valence-band top, the formation energies, in the order in which the donors would pin it, are −2.36 eV for interstitial Na (+), −4.34 eV for Lu on Na (2+), −5.45 eV for Na on O (3+), −5.35 eV for interstitial Lu (3+), −3.49 eV for the MoO₄ vacancy (2+), −3.31 eV for the O vacancy (2+), −1.43 eV for Mo on P (+), −4.18 eV for the PO₄ vacancy (3+), −3.95 eV for Mo on Lu (3+), −5.02 eV for Mo on Na (4+, spin 1/2), −6.15 eV for Mo on Na (5+), −2.36 eV for Mo on Lu (2+, spin 1/2), −4.36 eV for P on Na (4+), −2.00 eV for Na on O (2+, spin 1/2), −3.58 eV for Lu on O (4+, spin 1/2), −1.75 eV for interstitial Lu (2+, spin 1/2), −3.17 eV for interstitial P (4+, spin 1/2), −3.04 eV for interstitial P (5+), −1.71 eV for interstitial P (3+), −0.99 eV for P on Lu (2+), −1.47 eV for Lu on O (3+), −1.43 eV for P on Na (3+, spin 1/2), −0.07 eV for Lu on Na (+, spin 1/2), −0.03 eV for Mo on O (4+), 0.38 eV for P on O (4+, spin 1/2), 1.38 eV for P on O (3+), 0.79 eV for the O vacancy (+, spin 1/2), 1.66 eV for interstitial P (2+, spin 1/2), 2.68 eV for Lu on O (2+, spin 1/2), 1.44 eV for Na on O (+), 5.26 eV for O on Mo (3+, spin 1/2), 3.50 eV for O on P (2+, spin 3/2), 3.93 eV for Mo on O (2+, spin 1), 4.90 eV for P on O (2+, spin 1/2), 2.83 eV for P on Lu (+, spin 1/2), 2.85 eV for O on Na (+), 7.78 eV for O on Mo (2+), 5.66 eV for O on P (+), 6.10 eV for O on Lu (+, spin 1), 6.87 eV for Lu on O (+, spin 1), 7.06 eV for P on O (+), 7.64 eV for Mo on O (+, spin 1/2) and 8.47 eV for O on Mo (+, spin 1/2). Where a defect costs more at a greater charge, by these energies it never takes that charge with the Fermi level in the gap. For the PO₄ vacancy (2+), a lower form of interstitial P (5+), O on Lu (3+), O on P (3+), a lower form of O on Mo (2+), Lu on O (5+), P on O (5+), P on O (7+), a lower form of Mo on O (4+), Mo on O (6+), Mo on O (8+), Mo on O (3+) and Mo on O (5+) there is only a rough estimate from PBEsol, by which each would pin the Fermi level later. Interstitial Na (+) has 4 O at 2.26 to 2.33 Å, and 4 Na atoms have moved 0.7 to 0.8 Å away from it.", "n-type limit: 1.07 eV, counted from the conduction-band bottom into the gap. With the Fermi level there, Na on Lu (2−) costs nothing. This is with chemical potentials, counted from the elements at 0 K, of −1.52 eV for Na, −5.03 eV for Lu, −0.08 eV for Mo, −1.98 eV for P and −3.14 eV for O, in equilibrium with solid LuPO₄ from the Materials Project, solid Na₂MoO₄ from the Materials Project, solid Lu₅Mo₂O₁₂ (structure by analogy), solid NaMo₄O₆ from the Materials Project and solid Na₃Lu(PO₄)₂ (structure by analogy). The limit depends on how stable solid Lu₅Mo₂O₁₂ and solid Na₃Lu(PO₄)₂ really are, for which only a predicted structure was used.", "In that growth, with the Fermi level at the conduction-band bottom, the formation energies, in the order in which the acceptors would pin it, are −2.14 eV for Na on Lu (2−), −0.99 eV for P on Mo (−), −0.64 eV for the Na vacancy (−), −1.57 eV for the Lu vacancy (3−), −1.11 eV for O on Na (3−), −0.46 eV for interstitial O (2−), 2.41 eV for Na on Mo (5−), 1.63 eV for Lu on Mo (3−), 1.21 eV for O on Na (2−, spin 1/2), 3.51 eV for Na on Mo (4−, spin 1/2), 2.02 eV for Lu on P (2−), 2.04 eV for the Lu vacancy (2−, spin 1/2), 4.30 eV for Mo on O (3−, spin 1/2), 4.31 eV for O on Lu (3−, spin 1), 5.93 eV for Mo on O (4−), 3.39 eV for Lu on Mo (2−, spin 1/2), 1.78 eV for interstitial O (−, spin 1/2), 1.98 eV for P on O (−), 2.00 eV for Na on Lu (−, spin 1/2), 8.00 eV for O on Mo (4−), 4.21 eV for Mo on O (2−, spin 1), 6.97 eV for Lu on O (3−), 8.10 eV for O on P (3−), 9.20 eV for O on Mo (3−, spin 1/2), 6.68 eV for Lu on O (2−, spin 1/2), 7.12 eV for O on Lu (2−, spin 3/2), 4.22 eV for O on Na (−), 4.51 eV for Mo on O (−, spin 1/2), 4.79 eV for Lu on P (−, spin 1/2), 9.67 eV for O on P (2−, spin 1/2), 5.43 eV for Lu on O (−, spin 1), 11.86 eV for O on Mo (2−), 9.93 eV for O on Lu (−), 12.54 eV for O on P (−) and 14.08 eV for O on Mo (−, spin 1/2). Where a defect costs more at a greater charge, by these energies it never takes that charge with the Fermi level in the gap. For the P vacancy (5−), the Mo vacancy (6−), a lower form of O on Na (3−), O on Na (4−), O on Lu (5−), O on Lu (4−), a lower form of O on P (3−) and O on P (5−) there is only a rough estimate from PBEsol, by which each would pin the Fermi level later. Na on Lu (2−) has 8 O at 2.27 to 2.52 Å, where Lu had 8 O at 2.22 to 2.39 Å, and 2 Na atoms have moved 0.7 Å towards the defect's site.", "O on Na (3+), O on Na (2+), O on Lu (2+), O on Mo (4+) and P on Lu (3+) are left out, since each doesn't hold that charge here, and takes electrons from the valence band or from distant atoms. O on P (7−), O on Mo (6−), Na on O (−), P on O (3−) and P on O (2−) are left out, since each doesn't hold that charge here, and gives electrons to the conduction band or to distant atoms. Whether a defect holds a charge was tested only in PBEsol or r²SCAN, so a state that is left out might be held with the Fermi level between r²SCAN's band edge and HSE06's. One of the runs for each of O on Lu (3−, spin 1), O on Lu (5−), O on Lu (2−, spin 3/2), O on Mo (4−) and O on Mo (6−) gave no usable energy, so a cheaper form may have been missed. A hole or an electron in a wide orbital that is made of a band's own states is taken to move with that band's edge from r²SCAN to HSE06. The formation energies above include that change, which is 0.74 eV for Mo on O (4−).", "A self-trapped electron in the perfect crystal, which isn't counted here, costs nothing with the Fermi level 1.40 eV below the conduction-band bottom, so by this method it pins the Fermi level there first."]}, "run_times": {"this_property": ["Our DFT code, r²SCAN single point (52 atoms, 16 k-points): 37 s on 4 vCPUs (Intel Xeon).", "Our DFT code, HSE06 single point with band energies (52 atoms, 16 k-points, bands at 2 k-points): 4.6 min on 32 vCPUs (Intel Xeon).", "Our DFT code, r²SCAN single point with band energies (52 atoms, 45 k-points, bands at 4 k-points): 22 s on 16 vCPUs (Intel Xeon).", "Our DFT code, r²SCAN DFPT Γ-point phonons, permittivity and Born charges with their ground state (52 atoms, 16 k-points, further k-points of its own for the field's response): 9.2 min on 16 vCPUs (Intel Xeon).", "pydefect, finite-size charge corrections, 299 runs: 2 to 4 s each on 4 vCPUs, summing to 12 min.", "Its runs, timed or not, include those on the perfect crystal, and any on an element, but not those behind its hull of competing phases."]}}